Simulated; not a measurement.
{"film": "amorphous In–Ga–Zn oxide (In:Ga:Zn = 4:1:1)", "atoms_in_a_cell": {"In": 48, "Ga": 12, "Zn": 12, "O": 102}, "method": "Plane-wave PAW calculations in our DFT code, on periodic amorphous cells of about 72 metal atoms, which a learned potential quenched and r²SCAN relaxed. The other methods are single points there, and the nuclei are at rest. DD-PBE0 has 1/ε∞ of exact exchange, and HISS is a double range-separated hybrid. DD-RSH-CAM has Thomas and Fermi's range here, counting the d shells, which isn't fitted to ε(q) as the published method's is. In the gaps that share is 0.257 and that range 1.28 Å⁻¹, while for ε∞ DD-PBE0's share is 1.11 over r²SCAN's ε∞ of the cell. The structures are from the one k-point (¼, ¼, ¼), and the levels and masses from a 2×2×2 mesh that includes Γ. Permittivities are by perturbation theory, with the field on a shifted 2×2×2 mesh. The middle of the smooth cutoff is at 540 eV, or 510 in the hybrids and 570 in TASK, and the ageing's trials were at 330.", "film's_making": "The film is modelled by 7 cubic, periodic and stoichiometric cells of 174 atoms, with no surface and no hydrogen of their own. A learned potential cooled each from a melt, at 10 K/ps from 1,900 to 700 K, at no pressure. 1 more of this film's cells was dropped for beginning to crystallise. r²SCAN relaxed the cells to zero pressure, though a cube keeps a shear stress of about 1 GPa, and aged them: it put a vacancy (neutral, and +2) or a proton at each O, or a hydride beside each metal atom, relaxed, undid that and relaxed again, and kept any form that was over 0.04 eV lower with no O–O or metal–metal bond. A wider search can still find lower ones. A sputtered or ALD film isn't made so, and its structure may differ.", "definitions": "The gap is from the highest filled level to the lowest empty one. The former is a localised tail state, so it isn't a Tauc gap. An edge's zero is the electrostatic potential within 0.5 Å of the O nuclei, less the free atom's, as a mean. It depends on the PAW datasets, so only changes between films in one method mean anything. Those aren't band offsets, since the zero moves with O's neighbours, as a core level does. The mass is the mean of three at the conduction band's minimum, with no carriers. The ions' part is harmonic and at fixed strain, and one soft mode can raise it greatly, so a film's is its cells' median. A metal atom is bonded to each O within 2.65 Å for In, 2.4 for Ga and 2.5 for Zn. The number of atoms that a state is spread over is the inverse of the sum of their shares' squares. Bragg strength is the mean of the three largest |⟨exp(ik·r)⟩|², and crystal-like atoms are counted by Steinhardt's q₆, each for the more ordered of the cations and the anions. A cell that passed 0.35 or 25% was dropped.", "known_errors": "In one cell of InGaZnO₄, Γ alone gave gaps within 0.05 eV (1.1%) of this mesh's in r²SCAN, TASK, HSE06, PBE0, DD-RSH-CAM and G₀W₀, and finer meshes raised r²SCAN's ε∞ by 0.4%. G₀W₀'s gap there, at Γ, was 21% wider from HSE06 than from r²SCAN. Before any ageing, eight cells of InGaZnO₄ that were three times as large had mean gaps at Γ 11 ± 4% narrower in r²SCAN and 7 ± 2% in HSE06 than eight of this size (with standard errors). So the gap isn't converged in size, probably since a larger cell holds a deeper tail state. In r²SCAN those cells were 1.3 ± 0.8% denser, and their mean bonds 0.1 to 0.2% longer. For ten cells drawn at random across the films, r²SCAN in VASP (at 600 eV, with its own PAW datasets) gave gaps at Γ 1.2 to 2.7% narrower than our DFT code's, and pressures of 0.8 to 1.1 GPa, which our DFT code's stiffnesses turn into 0.8 to 1.2% more volume. With harder datasets, at 750 eV and Γ alone, one of them had −0.6 GPa.", "lab_check": "Against measured films, r²SCAN's densities of InGaZnO₄, In₂O₃ and Ga₂O₃ were 2.3% off and the peaks of six bond lengths 0.9% (root mean squares), within our bars of 5 and 2%. Ten measured gaps, of eight compositions from In:Ga:Zn 1:0:1 to Ga₂O₃, were compared with the nearest of ours. On average HSE06's were 21% too narrow, which misses our bar of 15%, r²SCAN's 56%, TASK's 25% and those of G₀W₀ on r²SCAN 6%, while HISS's were 8% too wide, DD-PBE0's 9% and DD-RSH-CAM's 34%. A measured gap is an extrapolated onset, which leaves out the tail states that set these. HSE06's changes with composition were off by 18% of the measured changes (0.14 eV), within our bar of 50%. With no bar set, for InGaZnO₄ and Ga₂O₃ the root of DD-PBE0's ε∞ was 3 to 5% under the refractive index at 620 to 980 nm, and that ε∞ with the ions' part was 1 and 10% over the static permittivity. The masses and edges weren't checked.", "cell": 2, "structure_in_r²SCAN": {"cube's_side_Å": 13.2307, "positions_Å": ["In 0.168 11.943 4.955", "In 7.513 6.389 3.474", "In 4.485 8.966 2.968", "In 2.772 12.378 7.404", "In 9.360 6.172 6.059", "In 7.163 1.097 3.932", "In 4.775 3.963 3.711", "In 8.056 0.282 0.287", "In 4.587 5.913 0.975", "In 1.964 3.393 1.441", "In 8.463 2.958 11.316", "In 10.037 8.771 2.304", "In 10.361 9.260 5.427", "In 13.003 0.425 8.735", "In 0.100 9.041 4.022", "In 11.719 7.759 8.415", "In 12.907 11.343 0.944", "In 12.961 5.212 13.102", "In 7.109 8.959 5.814", "In 12.109 6.234 3.163", "In 2.376 1.359 4.576", "In 11.183 0.888 5.785", "In 5.048 11.941 5.111", "In 0.540 2.766 11.308", "In 5.312 11.700 11.904", "In 2.916 9.423 6.112", "In 11.170 0.286 12.223", "In 6.470 5.559 11.662", "In 12.782 1.074 2.099", "In 10.056 3.570 3.692", "In 1.355 7.907 11.416", "In 3.062 4.821 10.637", "In 7.283 8.758 0.396", "In 10.350 12.472 3.153", "In 7.693 11.019 2.859", "In 4.834 8.128 11.625", "In 3.491 0.952 9.906", "In 2.549 0.168 12.999", "In 1.676 2.835 7.715", "In 5.332 1.654 6.790", "In 5.117 10.544 8.867", "In 4.713 7.336 8.598", "In 11.223 3.414 7.457", "In 7.152 3.708 1.169", "In 4.996 2.346 12.413", "In 8.282 12.087 6.339", "In 12.337 10.658 10.564", "In 9.424 6.007 0.630", "Ga 0.944 6.509 6.091", "Ga 12.722 8.313 0.840", "Ga 7.604 7.762 8.974", "Ga 4.610 1.131 2.136", "Ga 11.151 5.076 10.125", "Ga 0.729 5.553 8.762", "Ga 2.578 9.923 0.143", "Ga 8.192 4.469 8.574", "Ga 7.581 3.573 5.821", "Ga 9.749 0.569 9.048", "Ga 10.950 2.867 0.500", "Ga 9.851 8.203 11.085", "Zn 0.131 3.574 4.600", "Zn 3.662 4.819 7.022", "Zn 4.642 6.823 5.208", "Zn 12.894 10.807 7.522", "Zn 2.248 11.788 2.580", "Zn 1.906 6.363 2.435", "Zn 9.539 10.373 8.584", "Zn 2.057 11.047 10.332", "Zn 5.385 3.473 9.034", "Zn 10.048 10.663 13.030", "Zn 5.110 11.568 1.638", "Zn 6.902 0.162 9.546", "O 2.990 11.338 12.193", "O 0.359 7.232 7.739", "O 6.017 5.187 2.532", "O 9.668 10.486 3.639", "O 3.463 11.947 9.379", "O 6.396 8.706 7.831", "O 5.623 12.893 3.305", "O 12.084 5.155 8.495", "O 4.434 0.402 11.739", "O 3.846 2.963 7.561", "O 11.497 9.749 1.101", "O 1.516 10.908 6.629", "O 7.073 2.018 12.741", "O 0.370 11.761 9.223", "O 0.867 9.546 10.395", "O 13.098 7.200 12.639", "O 7.542 5.319 5.236", "O 9.374 4.250 6.977", "O 1.536 8.052 5.195", "O 11.400 8.218 3.890", "O 4.413 10.909 6.965", "O 11.003 4.648 0.334", "O 11.036 2.380 2.279", "O 11.385 12.811 1.380", "O 6.140 9.883 2.071", "O 12.129 0.134 3.985", "O 4.098 8.951 9.753", "O 6.981 4.141 10.130", "O 3.762 2.188 3.380", "O 11.285 0.332 10.058", "O 3.837 7.678 6.757", "O 5.897 7.877 4.334", "O 8.183 4.699 12.655", "O 11.573 2.935 5.320", "O 12.289 10.207 5.634", "O 1.964 0.829 8.374", "O 12.517 11.946 12.170", "O 8.366 1.269 10.031", "O 3.253 4.773 2.211", "O 6.681 0.152 5.943", "O 12.486 1.930 13.068", "O 3.590 7.332 2.191", "O 5.500 4.234 13.188", "O 9.421 12.384 12.476", "O 8.377 13.044 2.446", "O 10.470 5.493 4.257", "O 3.857 10.259 4.446", "O 6.941 10.857 4.908", "O 11.509 9.884 8.657", "O 8.613 7.870 4.870", "O 8.913 12.251 8.381", "O 8.172 6.287 8.088", "O 12.863 2.420 8.293", "O 9.592 12.988 5.055", "O 6.065 7.100 13.227", "O 10.250 1.513 7.563", "O 3.474 2.047 0.634", "O 0.401 5.070 1.870", "O 1.042 12.960 1.230", "O 1.662 6.364 10.139", "O 3.352 10.336 1.731", "O 0.910 2.393 2.985", "O 5.989 2.741 5.058", "O 3.002 8.343 12.576", "O 4.261 6.032 11.767", "O 5.885 9.745 12.331", "O 8.871 8.867 9.632", "O 4.324 5.341 8.803", "O 0.399 10.844 3.063", "O 1.553 4.073 12.658", "O 5.378 1.085 8.825", "O 3.697 12.890 1.536", "O 12.575 12.835 6.776", "O 6.935 3.388 7.575", "O 10.649 7.622 6.733", "O 10.785 9.682 11.541", "O 0.765 9.678 0.242", "O 6.345 12.362 0.346", "O 8.351 7.465 1.925", "O 9.662 4.040 9.799", "O 6.255 2.078 2.200", "O 8.870 10.078 6.713", "O 12.348 4.309 11.246", "O 8.732 4.565 2.225", "O 1.705 1.058 11.243", "O 4.155 2.981 10.597", "O 10.960 6.943 10.229", "O 8.838 7.585 12.449", "O 9.732 1.906 12.744", "O 0.432 7.717 2.400", "O 3.950 5.137 5.184", "O 6.325 7.188 10.206", "O 0.229 5.542 4.689", "O 6.344 11.643 10.065", "O 3.839 0.325 5.984", "O 8.594 2.475 4.664", "O 1.489 3.828 9.608", "O 1.967 12.659 4.269", "O 1.270 2.536 5.740", "O 11.150 7.100 1.410", "O 1.659 5.097 7.167", "O 8.710 10.106 1.120"], "greatest_shear_stress_from_being_held_cubic_GPa": 1.5}, "network_in_r²SCAN": {"percent_of_atoms_by_their_number_of_bonds": {"In": {"4": 2, "5": 50, "6": 48}, "Ga": {"4": 58, "5": 42}, "Zn": {"3": 17, "4": 50, "5": 25, "6": 8}, "O": {"3": 41, "4": 59}}, "bonds'_quartiles_Å": {"In–O": [2.102, 2.154, 2.226], "Ga–O": [1.838, 1.88, 1.917], "Zn–O": [1.94, 2.015, 2.1]}, "percent_of_linked_polyhedra_that_share": {"a corner": 74, "an edge": 24, "a face": 1}, "radius_of_a_cell's_widest_void_to_the_nuclei_Å": 2.5, "Bragg_strength": 0.25, "percent_of_crystal-like_atoms": 8, "mean_Bader_charges_e": {"In": 1.93, "Ga": 1.94, "Zn": 1.31, "O": -1.29}}, "edge_states_in_HSE06": {"highest_filled": {"atoms_that_it_is_spread_over": 15, "percent_on": {"In": 4, "Ga": 1, "Zn": 9, "O": 86}}, "lowest_empty": {"atoms_that_it_is_spread_over": 156, "percent_on": {"In": 37, "Ga": 5, "Zn": 6, "O": 52}}}, "warnings_on_these_values": ["permittivities: soft_polar_mode"], "values": {"gap, in eV": {"r²SCAN": 1.15, "TASK": 2.07, "HSE06": 2.21, "HISS": 3.1, "DD-PBE0": 2.96, "DD-RSH-CAM": 3.74, "G₀W₀ on r²SCAN": 2.57}, "valence edge against a reference at the O atoms, in eV": {"r²SCAN": -10.31, "TASK": -10.82, "HSE06": -11.1, "HISS": -12.11, "DD-PBE0": -11.56, "DD-RSH-CAM": -12.38}, "conduction edge against a reference at the O atoms, in eV": {"r²SCAN": -9.16, "TASK": -8.75, "HSE06": -8.9, "HISS": -9.02, "DD-PBE0": -8.6, "DD-RSH-CAM": -8.64}, "electron's effective mass, in m₀": {"r²SCAN": 0.216, "TASK": 0.269, "HSE06": 0.24}, "optical permittivity ε∞": {"r²SCAN": 4.25, "DD-PBE0": 3.84}, "ions' part of the static permittivity": {"r²SCAN": 10.3}, "density, in g/cm³": {"r²SCAN": 6.28}, "mean In–O bond, in Å": {"r²SCAN": 2.174}, "mean Ga–O bond, in Å": {"r²SCAN": 1.9}, "mean Zn–O bond, in Å": {"r²SCAN": 2.026}, "mean number of bonds of In": {"r²SCAN": 5.46}, "mean number of bonds of Ga": {"r²SCAN": 4.42}, "mean number of bonds of Zn": {"r²SCAN": 4.25}, "mean number of bonds of O": {"r²SCAN": 3.59}}, "ageing_in_r²SCAN": {"trials": 378, "of_which_lowered_the_cell": 0, "lower_forms_taken": 0, "each_cell's_fall_in_energy_eV": [0.0], "like_trials_afterwards_at_random_sites": 24, "falls_of_over_0.04_eV_in_those": []}, "note_on_the_runs": "A run of the ageing, or of its test, holds dozens to hundreds of relaxations, of which only the longest gives the steps and atoms below. A figure in a warning there is one run's.", "run_times": ["anneals by molecular dynamics, and relaxations with a learned potential, and not DFT, 7 runs (174 atoms): 132 to 1,214 s each on one shared H100.", "r²SCAN relaxation of the atoms and the volume, in our DFT code (174 atoms): 19 s on one H200.", "r²SCAN relaxations that age the cell, in our DFT code, 2 runs (173 to 175 atoms): 241 to 1,208 s each on one H200.", "permittivities by perturbation theory, in r²SCAN and then DD-PBE0, in our DFT code (174 atoms): 185 s on one H200.", "single points in r²SCAN, TASK, HSE06, HISS, DD-PBE0, DD-RSH-CAM, with the search for lower states, in our DFT code (174 atoms): 222 s on one H200.", "G₀W₀ on r²SCAN, in our DFT code (174 atoms): 48 s on one H200.", "effective masses by perturbation theory, in r²SCAN, TASK and HSE06, in our DFT code (174 atoms): 23 s on one H200.", "r²SCAN relaxations that test the cell's ageing, in our DFT code (173 atoms): 104 s on one H200."]}